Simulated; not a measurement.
{"material": "amorphous Ge₃₃Si₈S₃₀Se₂₉", "nominal_atomic_percent": {"Ge": 33.0, "S": 30.0, "Se": 29.0, "Si": 8.0}, "how_its_cells_were_made": "A learned potential (a NEP) cooled 6 melts of about 100 atoms (starting temperature 1200 K) at 0.7 K/ps, under 0.3 GPa, and another, PET-MAD, annealed them. VASP, in r²SCAN+rVV10 without spin, then relaxed each glass's atoms and volume at 0 K. The melts were cooled under a load, which was chosen to bring six trial glasses near their measured densities. So fast a quench leaves more disorder than a real glass has, and the composition may really crystallise or unmix.", "cell": "Number 1 of 6. One cell's values scatter about the glass's.", "atoms_in_the_cell": {"Ge": 33, "S": 30, "Se": 29, "Si": 8}, "structure": {"method": "A learned potential's quench, last relaxed in r²SCAN+rVV10 by our DFT code.", "cubic_cell_side_angstrom": 13.738, "positions_angstrom": {"Ge": [[12.34, 0.99, 4.11], [5.25, 0.71, 3.39], [6.69, 11.45, 6.84], [12.52, 0.24, 12.61], [8.12, 6.21, 3.67], [9.6, 5.61, 0.06], [1.18, 8.99, 4.51], [8.63, 9.38, 2.95], [4.54, 0.59, 8.45], [13.39, 9.53, 7.97], [2.66, 0.44, 0.91], [1.73, 12.89, 8.53], [5.34, 3.88, 4.78], [3.3, 1.56, 6.43], [13.08, 4.59, 4.18], [1.86, 5.9, 13.55], [10.69, 5.47, 11.39], [4.94, 4.47, 8.68], [4.54, 7.63, 2.93], [0.16, 5.68, 10.87], [0.57, 12.92, 0.44], [6.73, 0.18, 9.72], [4.96, 8.66, 12.12], [10.21, 2.37, 12.6], [0.19, 11.84, 2.7], [12.18, 10.12, 2.74], [8.62, 6.54, 10.36], [9.08, 11.81, 9.54], [3.97, 3.63, 1.64], [1.42, 1.96, 10.07], [1.34, 5.49, 2.72], [10.76, 4.03, 4.97], [6.86, 12.58, 3.32]], "S": [[13.19, 13.48, 10.47], [5.73, 1.38, 5.44], [0.83, 7.84, 0.82], [6.91, 3.43, 8.53], [0.12, 4.89, 6.36], [9.11, 3.37, 0.47], [13.7, 2.54, 3.36], [12.26, 11.51, 7.73], [11.24, 0.33, 2.22], [3.98, 10.53, 11.03], [10.4, 10.99, 3.91], [9.59, 3.04, 10.48], [10.74, 10.99, 10.85], [6.56, 1.63, 11.52], [8.5, 13.62, 4.51], [8.75, 4.06, 3.92], [2.75, 7.4, 11.87], [12.79, 8.47, 4.14], [4.33, 9.63, 0.44], [3.09, 3.81, 3.67], [8.07, 8.69, 10.78], [3.1, 0.24, 10.26], [1.29, 11.2, 12.98], [8.01, 6.75, 8.18], [4.8, 6.68, 9.04], [12.31, 4.66, 9.47], [1.13, 1.43, 7.86], [0.27, 10.0, 10.07], [1.29, 6.58, 9.02], [10.32, 5.06, 6.88]], "Se": [[1.67, 9.64, 6.75], [11.76, 5.65, 1.29], [7.77, 6.69, 1.39], [5.6, 9.51, 7.91], [5.97, 2.37, 1.78], [4.46, 13.12, 13.57], [4.29, 5.9, 0.95], [9.5, 7.81, 4.66], [5.98, 6.59, 4.73], [10.97, 1.79, 5.82], [12.23, 7.54, 11.68], [2.35, 2.68, 0.18], [3.84, 12.43, 7.15], [3.5, 3.94, 10.52], [12.58, 2.63, 12.7], [9.01, 10.27, 7.65], [13.65, 12.9, 4.82], [6.48, 10.48, 4.37], [2.93, 0.28, 3.28], [11.73, 7.88, 7.65], [3.7, 4.21, 6.72], [2.16, 10.56, 3.08], [8.15, 12.37, 1.31], [6.92, 5.26, 11.64], [8.89, 0.23, 8.6], [7.1, 11.8, 10.8], [10.14, 13.74, 12.64], [2.46, 6.96, 4.43], [11.27, 9.38, 0.68]], "Si": [[12.53, 11.53, 9.84], [7.47, 3.32, 10.63], [3.46, 11.13, 12.97], [12.56, 7.49, 0.26], [3.04, 6.22, 10.12], [7.57, 8.76, 8.69], [9.68, 12.84, 2.94], [12.27, 5.62, 7.54]]}}, "density": {"method": "The volume that VASP's r²SCAN+rVV10 gave after the learned potential's quench.", "known_error": "It was about 4% under the measured density in 32 chalcogenide glasses and films.", "g_per_cm3": 3.76}, "thermal_conductivity": {"method": "Calculated by the harmonic theory of Allen and Feldman, in r²SCAN+rVV10 without spin, by our plane-wave PAW DFT code. That relaxed the cell's atoms again at its volume, to 0.003 eV/Å, and found its force constants by perturbation theory, at 300 eV and Γ. They were interpolated to 4×4×4 wavevectors, with the long-ranged forces of the Born charges. A mode's diffusivity sums its couplings to the others by the heat flux, and we gave that sum's delta function a Gaussian's standard deviation of 0.54 meV, which is four spacings of the lower half of the modes. The modes have Bose–Einstein statistics, and the structure is frozen at every temperature. Anharmonicity, the long free paths of sound waves, any electrons' heat and a film's interfaces are left out.", "known_error": "It usually reads low, and it failed its check on changes. For about 35 chalcogenide glasses and films at room temperature, it gave a median of about 0.75 of the measured value, and 0.6 to 1.15 for eight in ten. Most bulk selenides read about 0.7, as did Ge₂Sb₂Te₅, the best-measured film, while one laboratory's films and two Te-rich glasses mostly read high. It followed the changes among bulk Ge–Ga–Se glasses, but among like tellurides it did worse than assuming none. Other temperatures are unchecked, and many such glasses soften or crystallise below 600 K.", "at_300_k_w_per_m_k": 0.21, "along_x_y_and_z_at_300_k_w_per_m_k": [0.207, 0.248, 0.174], "by_temperature_w_per_m_k": {"100 K": 0.179, "150 K": 0.196, "200 K": 0.203, "250 K": 0.207, "300 K": 0.21, "400 K": 0.212, "500 K": 0.213, "600 K": 0.214}}, "dielectric_response": {"method": "Perturbation theory in r²SCAN+rVV10 by our DFT code, on one shifted k-point, with the ions' part from the harmonic modes at Γ. One soft mode can dominate that part in a cell.", "known_error": "These weren't checked against measurements, and defect levels in a quenched cell's gap can inflate them. In 99 chalcogenide cells the electronic constant was a median 6% above that of a method in VASP, and the static one 9%. In this cell, the program warned that the k-points may be too few for this response.", "electronic_dielectric_constant": 7.31, "static_dielectric_constant": 14.1, "mean_born_charges_e": {"Ge": 2.23, "S": -1.79, "Se": -1.44, "Si": 2.75}}, "run_times": ["r²SCAN+rVV10 relaxation, perturbation theory with a field and Allen–Feldman sums in our DFT code (100 atoms): 835 s on 16 vCPUs (AMD EPYC)."]}